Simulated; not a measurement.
{"formula": "Cs2NaErCl6", "space_group": "Fm-3m", "property": "point defect", "of": {"defect": "Er on Na's site"}, "method": {"name": "HSE06 supercell at one k-point, with the atoms held where r²SCAN+rVV10 left them after a search in PBEsol, and corrected for its size, with the 4f electrons of Er held in the core, as many as Er³⁺ has", "program": "VASP 6.6.1, with our DFT code for the band gap and the permittivities, and pydefect 0.10.1 for the correction", "known_error": "This sort of defect wasn't checked systematically, but donors' levels deeper than 0.1 eV were 0.3 eV from measured ones on average, and anion vacancies' 0.5 eV; any level at which the 4f shell of Er gains or loses an electron is missing, and so is any charge that needs one."}, "notes": ["Charges from +2 to −4 were calculated, in a supercell of 50 atoms whose images lie 10.6 Å apart. There, at one mean-value k-point, away from Γ, VASP relaxed 27 defect structures with PBEsol, and then, with r²SCAN+rVV10, the best at each charge that the defect held. A relaxation stops, often at its first step in the second functional, once it is predicted to gain under 4 meV more in the first or 8 meV in the second, and that gain is counted. One that runs out of steps may have up to 50 meV left. The size correction (after Kumagai and Oba) uses a static permittivity of 7.1.", "Each charge's spin was chosen at a k-point that splits degenerate levels, and in PBEsol unless another came close there, so a higher one may be the true one. Only the nearest neighbours are listed, so longer bonds may be left out.", "The remaining notes are on the crystal's structure and ground state.", "Er is calculated as trivalent, with its 4f electrons held in the core, so their moment and levels are left out. Its PAW file is pslibrary's, regenerated with an added f projector that was set by agreement with VASP.", "The gap in r²SCAN+rVV10 is usually too narrow, but the 4f levels that are left out, above all Pr's and Tb's, can really lie inside a wide gap, and make the real one narrower still."], "caution": "Some of these results are doubtful; see the notes after them.", "structure": {"cell": {"a": 10.59}, "sites": [["Cs", "8c", 0.25, 0.25, 0.25], ["Na", "4a", 0, 0, 0], ["Er", "4b", 0.5, 0.5, 0.5], ["Cl", "24e", 0.2555, 0, 0]], "relaxed_in": "r²SCAN+rVV10", "starting_structure": "a calculated one from the Materials Project"}, "values": {"host_band_gap_eV": 6.71, "stable_charges": [2, 1, 0, -1], "transition_levels": [{"charges": "+2/+1", "above_valence_band_eV": 5.05, "below_conduction_band_eV": 1.66}, {"charges": "+1/0", "above_valence_band_eV": 5.92, "below_conduction_band_eV": 0.8}, {"charges": "0/-1", "above_valence_band_eV": 6.45, "below_conduction_band_eV": 0.26}]}, "ground_state": {"method": "r²SCAN+rVV10", "program": "our DFT code", "energy_above_hull_meV_per_atom": 0, "magnetic_order_without_4f_moments": "none"}, "notes_on_the_results": {"notes": ["VASP then ran HSE06 on five of the defect's structures and on the perfect cell, with the atoms held. Those are the states that were stable in r²SCAN or might become so, and the hybrid hasn't tested any other charge. The valence-band top is the perfect cell's highest level, moved by r²SCAN's step from its k-point to the true top, and the gap of 6.7 eV is HSE06's by our DFT code. The 4f electrons of Er are held in the core, so any band edge, level or trapping that they would bring is left out.", "As the Fermi level rises through the gap, the defect's charge goes from +2 to +1, then 0, then −1. (+2/+1) lies 5.05 eV above the valence-band top and 1.66 eV below the conduction-band bottom. (+1/0) lies 5.92 eV above the valence-band top and 0.80 eV below the conduction-band bottom. (0/−1) lies 6.45 eV above the valence-band top and 0.26 eV below the conduction-band bottom.", "Counting from the valence-band top, the study from r²SCAN+rVV10's energies, in the same gap, has (+2/+1) at 5.00 eV; (+1/0) at 5.76 eV; (0/−1) at 6.26 eV.", "At a charge of +2, it has 6 Cl at 2.60 to 2.62 Å, where Na had 6 Cl at 2.71 Å. At a charge of +1, with one unpaired electron and 70% of the atoms' spin on one Er, it has 6 Cl at 2.63 to 2.66 Å, where Na had 6 Cl at 2.71 Å. At a charge of 0, with two unpaired electrons and 54% of the atoms' spin on one Er, it has 6 Cl at 2.67 Å, where Na had 6 Cl at 2.71 Å. At a charge of −1, with three unpaired electrons and 61% of the atoms' spin on two Er, it has 6 Cl at 2.67 Å, where Na had 6 Cl at 2.71 Å.", "In the study in r²SCAN, the last electron at a charge of −1 is bound hardly more deeply, if at all, than one that traps itself in the perfect crystal, which gains 0.45 eV with its self-interaction avoided. So it may belong or pass to the host, and that charge may not be stable. HSE06 often makes so wide a gap too narrow, by a few tenths of an eV or, in the widest, by over 2 eV, so levels may lie further from one edge or both than is given, and one just inside the true gap may be missed."]}, "run_times": {"this_property": ["Our DFT code, r²SCAN single point, 2 runs (10 atoms): 7 s (3×3×3 k-mesh) and 7 s (5×5×5 k-mesh) on 4 vCPUs (AMD EPYC).", "Our DFT code, r²SCAN single point with band energies, 3 runs (10 atoms): from 7 s (3×3×3 k-mesh, bands at 2 k-points) to 10 s (3×3×3 k-mesh, bands at 20 k-points) on 4 vCPUs (AMD EPYC), summing to 26 s.", "Our DFT code, HSE06 single point (10 atoms, 16 k-points): 16 s on 16 vCPUs (AMD EPYC).", "Our DFT code, r²SCAN DFPT Γ-point phonons, permittivity and Born charges with their ground state (10 atoms, 3×3×3 k-mesh, 4×4×4 k-mesh for the field's response in a reduced basis, 10×10×10 k-mesh for the sum of the electric susceptibility): 4.0 min on 4 vCPUs (AMD EPYC).", "pydefect, finite-size charge corrections, 35 runs: 2 to 4 s each on 4 vCPUs, summing to 87 s.", "Its runs, timed or not, include those on the perfect crystal, and the semilocal search for the defect's structures."]}}